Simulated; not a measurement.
{"formula": "C12H7Br3O", "space_group": "P-1", "property": "relaxed structure and formation energy", "method": {"name": "r²SCAN+rVV10", "program": "dft", "known_error": "On molecular and organic crystals with hydrogen in our tests, none with a Hubbard U, it put 14 formation energies 0.1 eV per atom below their measured enthalpies, and made volumes 5% too small, on average. Its competing phases and elements may have used any of our builds. Put on one zero, their energies agreed within 0.13 meV per atom in nine of ten, but about one magnetic run in fifty ended in another state."}, "notes": ["The hull is built from a list of measured and predicted phases of these elements, in the same method. Most of those were relaxed by a learned potential and then loosely by DFT, which in a few left the potential's cell as it was.", "The formation energy leaves out zero-point energy, which matters with so much hydrogen.", "The cohesive energy is relative to free atoms, and not to free molecules.", "An organic compound can lie far above the hull and still keep, since its bonds change only over high barriers.", "The groups are judged by their atoms' distances, and leave out bonds to metals.", "A label such as C1 counts that element's sites, in the structure's order.", "The formation energy is relative to graphite, H₂ molecules, O₂ molecules and solid Br₂.", "Our list of phases has no other structure of this formula, so none was compared.", "In a crystal of molecules, the gap in r²SCAN+rVV10 was typically 35 to 45% narrower than by G₀W₀ in our tests."], "values": {"formation_energy_eV_per_atom": 0.0, "energy_above_hull_meV_per_atom": 254, "cohesive_energy_eV_per_atom": 5.05, "band_gap_eV": 3.54, "gap_is_direct": false, "least_direct_gap_eV": 3.58, "density_g_per_cm3": 2.28, "volume_Å3_per_atom": 12.91, "magnetic_order": "none", "covalent_groups_of_non_metals_per_formula_unit": {"C12H7Br3O": 1}, "dimensions_of_bonding": 0, "is_polar": false, "nearest_neighbours_Å": {"C–H": 1.08, "C–O": 1.36, "C–C": 1.39, "C–Br": 1.89}, "neighbours": {"C1, C2, C4, C8, C10, C11 and C12": "1 H at 1.08 Å and 2 C at 1.39 Å (C–C–C 118 to 121°)", "C3, C7 and C9": "2 C at 1.39 to 1.40 Å (122° apart) and 1 Br at 1.89 to 1.90 Å", "C5 and C6": "1 O at 1.36 to 1.38 Å and 2 C at 1.39 to 1.40 Å", "H1, H2, H3, H4, H5, H6 and H7": "1 C at 1.08 Å", "O": "2 C at 1.36 and 1.38 Å (117° apart)", "Br1, Br2 and Br3": "1 C at 1.89 to 1.90 Å"}, "lowest_mixture_of_other_formulas": [{"formula": "C", "share_of_atoms": 0.5}, {"formula": "(H3O)Br", "space_group": "R3m", "share_of_atoms": 0.217, "formation_energy_eV_per_atom": -0.827, "structure_is_from": "the Materials Project"}, {"formula": "HBr", "space_group": "Cmc2_1", "share_of_atoms": 0.174, "formation_energy_eV_per_atom": -0.264, "structure_is_from": "the Materials Project"}, {"formula": "CH4", "space_group": "I-43m", "share_of_atoms": 0.109, "formation_energy_eV_per_atom": -0.258, "structure_is_from": "the Materials Project"}], "energy_above_that_mixture_meV_per_atom": 254}, "measured": ["Measured at an unlisted temperature: a = 5.994 Å, b = 10.182 Å, c = 11.479 Å, α = 109.43°, β = 99.76° and γ = 97.37° (Eriksson and Hu, Acta Crystallographica E, 2001; COD 2200658). The relaxed volume is 7.0% smaller. In the measured cell, the relaxed fractional coordinates put every atom but H within 0.25 Å of its measured place, and every H within 0.39 Å. A measured place of H is often rough, above all where it was found with X-rays, which hardly see H and put it too near the atom that it is bonded to.", "Measured: volume 13.87 Å³/atom (293 K, diffraction)."], "structure": {"cell": {"a": 5.962, "b": 9.826, "c": 11.244, "alpha": 109.13, "beta": 100.95, "gamma": 99.01}, "sites": [["C", "2i", 0.0123, 0.2838, 0.0626], ["C", "2i", 0.0388, 0.8761, 0.5921], ["C", "2i", 0.059, 0.1985, 0.9487], ["C", "2i", 0.0336, 0.2773, 0.4573], ["C", "2i", 0.0618, 0.8103, 0.1738], ["C", "2i", 0.0877, 0.0416, 0.3321], ["C", "2i", 0.1604, 0.6384, 0.9482], ["C", "2i", 0.231, 0.348, 0.4325], ["C", "2i", 0.2344, 0.7302, 0.1795], ["C", "2i", 0.2847, 0.6433, 0.0676], ["C", "2i", 0.2875, 0.1095, 0.308], ["C", "2i", 0.3583, 0.2636, 0.3589], ["H", "2i", 0.0651, 0.6583, 0.4839], ["H", "2i", 0.1059, 0.2873, 0.1564], ["H", "2i", 0.192, 0.9329, 0.5738], ["H", "2i", 0.285, 0.4679, 0.4698], ["H", "2i", 0.3857, 0.044, 0.2497], ["H", "2i", 0.4211, 0.5836, 0.0751], ["H", "2i", 0.5129, 0.3165, 0.3389], ["O", "2i", 0.006, 0.8891, 0.2841], ["Br", "2i", 0.2356, 0.5243, 0.7955], ["Br", "2i", 0.2868, 0.0861, 0.9582], ["Br", "2i", 0.4087, 0.7443, 0.3435]], "relaxed_in": "r²SCAN+rVV10", "before_relaxation": {"source": "a measured one from the Crystallography Open Database", "space_group": "P-1", "cell": {"a": 5.994, "b": 10.182, "c": 11.479, "alpha": 109.43, "beta": 99.76, "gamma": 97.37}, "sites": [["C", "2i", 0.0095, 0.2737, 0.0446], ["C", "2i", 0.0148, 0.8595, 0.5859], ["C", "2i", 0.0486, 0.1846, 0.933], ["C", "2i", 0.0512, 0.2858, 0.4578], ["C", "2i", 0.0792, 0.8294, 0.1841], ["C", "2i", 0.1068, 0.0588, 0.336], ["C", "2i", 0.1574, 0.6486, 0.9628], ["C", "2i", 0.2351, 0.3493, 0.4258], ["C", "2i", 0.2462, 0.7482, 0.1881], ["C", "2i", 0.2874, 0.6569, 0.0776], ["C", "2i", 0.2935, 0.1198, 0.3043], ["C", "2i", 0.357, 0.2669, 0.3505], ["H", "2i", 0.03, 0.658, 0.49], ["H", "2i", 0.0949, 0.2805, 0.1228], ["H", "2i", 0.139, 0.902, 0.5635], ["H", "2i", 0.2768, 0.4479, 0.455], ["H", "2i", 0.3759, 0.0638, 0.2529], ["H", "2i", 0.4, 0.6024, 0.0805], ["H", "2i", 0.4835, 0.3099, 0.3301], ["O", "2i", 0.0304, 0.9123, 0.2956], ["Br", "2i", 0.2197, 0.5253, 0.8111], ["Br", "2i", 0.278, 0.0741, 0.9408], ["Br", "2i", 0.4274, 0.7639, 0.345]]}}, "notes_on_the_results": {"notes": ["DFT reaches this structure both by itself and after a learned potential has taken the relaxation's first steps. No distortion of lower symmetry was looked for, except any that an order of spins or orbitals brings, so the crystal may be unstable against one.", "Its volume ends 7% smaller than in the measured structure from which it began. The calculation leaves out thermal and zero-point expansion.", "The strongest bonds, judged by their lengths, form separate C₁₂H₇OBr₃ groups, and the shortest contact between those is H–H at 2.39 Å. Between atoms other than H it is C–Br at 3.40 Å.", "No moments survive from a start with parallel spins.", "The band gap is indirect, from the zone-boundary point k = (0, 0, 0.5) to a point near k = (0.38, −0.22, 0.11). The least direct gap lies at a point near k = (0.33, −0.25, 0.25). Here k is in the reciprocal axes of the conventional cell."]}, "run_times": {"relaxation_and_ground_state": ["The learned potential PET-MAD, first guess at the structure, which DFT may not use (46 atoms): 33 s on 4 vCPUs (AMD EPYC).", "r²SCAN+rVV10 single point, 2 runs (46 atoms, 16 k-points, spin-polarised): 13 to 16 s each on 16 vCPUs (AMD EPYC).", "r²SCAN+rVV10 relaxation, 5 runs (46 atoms): from 11 s (16 k-points, 2 steps) to 34 s (16 k-points, 13 steps) on 16 vCPUs, summing to 1.8 min.", "r²SCAN+rVV10 single point with band energies, 3 runs (46 atoms, 16 k-points): from 11 s (bands at 15 k-points) to 20 s (bands at 85 k-points) on 16 vCPUs (AMD EPYC), summing to 47 s.", "Together these used 51 vCPU-minutes."]}}